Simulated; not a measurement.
{"formula": "SrRhGa3", "space_group": "I4mm", "property": "plasma frequency and Fermi velocity", "method": {"name": "r²SCAN", "program": "The DFT code and BoltzTraP2 26.3.1", "known_error": "In our tests on 28 metals, its plasma frequencies missed the measured ones by 13% in the median and were mostly too high, most of all in the magnets Fe and FeSn, at 1.7 and 2.6 times the measured."}, "notes": ["BoltzTraP2 interpolated the bands from 180 irreducible k-points. The sums over the Fermi surface are at 300 K, without spin–orbit coupling. The plasma frequency is Drude's, unscreened. All electrons are taken to have one mean free path λ, which isn't calculated. Correlations that make electrons heavier are left out."], "values": {"plasma_frequency_eV": 5.41, "rms_fermi_velocity_1e5_m_per_s": 6.49, "resistivity_times_mean_free_path_1e-16_ohm_m2": 11.7, "lowest_plasma_frequency_eV": 4.6, "highest_plasma_frequency_eV": 5.78, "resistivity_times_mean_free_path_along_best_axis_1e-16_ohm_m2": 10.2, "resistivity_times_mean_free_path_along_worst_axis_1e-16_ohm_m2": 16.7}, "structure": {"cell": {"a": 4.366, "c": 10.585}, "sites": [["Sr", "2a", 0, 0, 0], ["Rh", "2a", 0, 0, 0.3679], ["Ga", "2a", 0, 0, 0.6007], ["Ga", "4b", 0, 0.5, 0.2541]], "relaxed_in": "r²SCAN", "starting_structure": "a calculated one from the Open Quantum Materials Database"}, "ground_state": {"method": "r²SCAN", "program": "dft", "energy_above_hull_meV_per_atom": 63, "magnetic_order": "none"}, "notes_on_the_results": {"notes": ["The plasma frequency is 5.78 eV in the ab plane and 4.60 along c, with a root mean square of 5.41. On their own k-mesh, these sums have 0.54 states per eV and atom at the Fermi level.", "The resistivity times λ is 10.2 × 10⁻¹⁶ Ω m² in the ab plane and 16.7 along c, with a harmonic mean of 11.7."]}, "run_times": {"this_property": ["r²SCAN single point with band energies, 3 runs (5 atoms, 512 k-points): from 11 s (bands at 89 k-points) to 34 s (bands at 320 k-points) on 4 vCPUs (AMD EPYC), summing to 61 s.", "BoltzTraP2, band interpolation and Boltzmann transport, 2 runs (5 atoms): 8 s (5 bands, 180 irreducible k-points) and 9 s (4 bands, 89 irreducible k-points) on 4 vCPUs (AMD EPYC).", "Together these used 5.2 vCPU-minutes."]}}